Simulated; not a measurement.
{"formula": "Bi2SnS4", "space_group": "C2/m", "property": "relaxed structure and formation energy", "method": {"name": "r²SCAN+rVV10", "program": "dft"}, "notes": ["A learned potential took the relaxation's first steps, and DFT finished it. No distortion of lower symmetry was looked for, except any that an order of spins or orbitals brings, so the crystal may be unstable against one.", "The values with spin–orbit coupling rest on a further run, with no atom moved. All the others leave it out. In our tests on four compounds of Pb, formation energies lay 0.12 eV per atom below measured enthalpies on average without the coupling, and 0.03 below with it.", "The hull is built from a list of measured and predicted phases of these elements, in the same method. Most of those were relaxed by a learned potential and then loosely by DFT, which in a few left the potential's cell as it was.", "Without spin–orbit coupling, which lowers free atoms of Tl, Pb, Bi and Po, the cohesive energy is too high.", "A label such as S1 counts that element's sites, in the structure's order.", "The formation energy is relative to rhombohedral Bi, grey Sn and orthorhombic S₈.", "Its two gaps alone don't show whether spin–orbit coupling has inverted the bands.", "Without spin–orbit coupling, the gap in r²SCAN+rVV10 of a compound of Pb, Bi or Po can be far wider than the real one, as it is in PbTe and Bi₂Te₃.", "With spin–orbit coupling a gap in r²SCAN+rVV10 is usually too narrow, unless the bands are inverted, so it needn't be nearer the real one than the gap without."], "caution": "Some of these results are doubtful; see the notes after them.", "structure": {"cell": {"a": 15.126, "b": 4.022, "c": 6.908, "beta": 115.02}, "sites": [["Bi", "4i", 0.2709, 0, 0.2772], ["Sn", "2a", 0, 0, 0], ["S", "4i", 0.127, 0, 0.4519], ["S", "4i", 0.3654, 0, 0.0074]], "relaxed_in": "r²SCAN+rVV10", "before_relaxation": {"source": "a calculated one from the Alexandria database", "space_group": "C2/m", "cell": {"a": 15.437, "b": 4.053, "c": 7.051, "beta": 115.5}, "sites": [["Bi", "4i", 0.2664, 0, 0.2749], ["Sn", "2a", 0, 0, 0], ["S", "4i", 0.132, 0, 0.4478], ["S", "4i", 0.3642, 0, 0.0045]]}}, "values": {"formation_energy_eV_per_atom": -0.386, "energy_above_hull_meV_per_atom": 88, "cohesive_energy_eV_per_atom": 3.37, "band_gap_eV": 0.55, "gap_is_direct": false, "least_direct_gap_eV": 0.79, "density_g_per_cm3": 5.8, "volume_Å3_per_atom": 27.2, "magnetic_order": "none", "formation_energy_with_spin_orbit_eV_per_atom": -0.292, "band_gap_with_spin_orbit_eV": 0.14, "least_direct_gap_with_spin_orbit_eV": 0.39, "dimensions_of_bonding": 3, "is_polar": false, "nearest_neighbours_Å": {"Bi–S": 2.74, "Sn–S": 2.88}, "neighbours": {"Bi": "6 S at 2.74 to 2.96 Å [BiS₆ octahedron, angles 81 to 99°]", "Sn": "6 S (4 at 2.88 and 2 at 2.89 Å) [SnS₆ octahedron, angles 82 to 98°]", "S1": "3 Bi (2 at 2.74 and 1 at 2.90 Å) and 1 Sn at 2.89 Å", "S2": "3 Bi (1 at 2.79 and 2 at 2.96 Å) and 2 Sn at 2.88 Å"}, "shortest_distances_of_other_pairs_Å": {"Bi–Sn": 3.72, "Bi–Bi": 3.94}, "lowest_mixture_of_other_formulas": [{"formula": "Bi2S3", "space_group": "Pnma", "share_of_atoms": 0.714, "formation_energy_eV_per_atom": -0.454, "structure_is_from": "the Materials Project"}, {"formula": "SnS", "space_group": "Pnma", "share_of_atoms": 0.286, "formation_energy_eV_per_atom": -0.522, "structure_is_from": "the Materials Project"}], "energy_above_that_mixture_meV_per_atom": 88}, "measured": ["Measured on SnBi2S4 (hexagonal): band gap 0.54 eV."], "notes_on_the_results": {"notes": ["With a gap as narrow as this crystal's, r²SCAN+rVV10 can put the wrong valley lowest, as it does in Ge.", "Through its 6 S, Bi shares a face with 1 Sn, edges with 6 Bi, and corners with 6 Sn. Through its 6 S, Sn shares faces with 2 Bi, edges with 2 Sn, and corners with 12 Bi.", "Another structure of this formula, one built by analogy with a form of PbBi₂S₄, in space group Pnma, lies 66 meV per atom below the crystal. That structure has a formation energy of −0.452 eV per atom and 24.7 Å³ per atom, and is listed with 28 atoms in its primitive cell. On its own mesh of k-points, that structure's gap is 0.9 eV in r²SCAN+rVV10 (a full calculation, which looks between those k-points, may find it up to 1 eV narrower, or closed).", "No moments survive from a start with parallel spins.", "The band gap is indirect, from a point near k = (0.87, 0.29, 0.05) to Γ. The least direct gap lies at a point near k = (0.28, 0, −0.04). Here k is in the reciprocal axes of the conventional cell."], "on_the_method": {"known_error": "On compounds with a large volume per atom in our tests, it missed measured formation enthalpies by 0.06 eV per atom and volumes by 1.7% on average. Its competing phases and elements may have used any of our builds. Put on one zero, their energies agreed within 0.13 meV per atom in nine of ten, but about one magnetic run in fifty ended in another state."}}, "run_times": {"relaxation_and_ground_state": ["The learned potential PET-MAD, first guess at the structure, which DFT may not use (7 atoms): 13 s on 4 vCPUs (Intel Xeon).", "r²SCAN+rVV10 single point, 3 runs (7 atoms): from 15 s (192 k-points) to 20 s (48 k-points, spin-polarised) on 4 vCPUs (Intel Xeon), summing to 53 s.", "r²SCAN+rVV10 relaxation (7 atoms, 96 k-points, 7 steps): 10 s on 16 vCPUs (AMD EPYC).", "r²SCAN+rVV10 single point with band energies (7 atoms, 135 k-points, bands at 205 k-points): 8 s on 16 vCPUs (AMD EPYC).", "r²SCAN+rVV10 single point with band energies, 3 runs (7 atoms, 135 k-points): from 10 s (bands at 10 k-points) to 27 s (bands at 21 k-points) on 4 vCPUs, summing to 47 s.", "r²SCAN+rVV10+SOC single point with band energies, 2 runs (7 atoms, 60 k-points): 8 s (bands at 13 k-points) and 9 s (with a search for the band edges over many further k-points) on 16 vCPUs (AMD EPYC).", "Together these used 17 vCPU-minutes."]}}